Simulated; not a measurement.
{"formula": "Ca8AgIn2", "space_group": "C2/m", "property": "Bader charges", "method": {"name": "r²SCAN, with Bader's analysis of the density", "program": "our DFT code", "known_error": "In our tests on over 100 crystals, our DFT code's and VASP's mean charges of an element differed by 0.01 e in the median, and by about 0.3 e at most, in perchlorates, where our DFT code's match a calculation with all the electrons."}, "notes": ["Sites are numbered by element in the order of the structure's list, and are given only where an element's atoms differ by 0.05 e or more.", "A Bader charge is not an oxidation state: in a salt it's usually smaller, and in an alloy it also counts how the atoms share the space.", "Our own script averages the atoms' charges, and gives any maximum of the density on a bond between two like atoms of a non-metal or metalloid to those atoms.", "Electrons between the atoms, as in an electride, count as an atom's unless the density has a maximum there."], "values": {"mean_charges_e": {"Ca": 1.19, "Ag": -3.27, "In": -3.11}, "charges_of_unlike_sites_e": {"Ca1": 1.13, "Ca2": 1.23, "Ca3": 1.19, "Ca4": 1.18}, "mean_basin_volumes_Å3": {"Ca": 19.5, "Ag": 70.2, "In": 68.7}}, "structure": {"cell": {"a": 19.009, "b": 5.42, "c": 7.468, "beta": 109.09}, "sites": [["Ca", "4i", 0.0978, 0, 0.4424], ["Ca", "4i", 0.1608, 0, 0.9547], ["Ca", "4i", 0.2964, 0, 0.7042], ["Ca", "4i", 0.4756, 0, 0.2145], ["Ag", "2a", 0, 0, 0], ["In", "4i", 0.3193, 0, 0.2975]], "relaxed_in": "r²SCAN", "starting_structure": "a calculated one from the Alexandria database"}, "ground_state": {"method": "r²SCAN", "program": "our DFT code", "energy_above_hull_meV_per_atom": 26, "magnetic_order": "none"}, "run_times": {"this_property": ["Our DFT code, r²SCAN single point with Bader charges (11 atoms, 243 k-points): 17 s on 16 vCPUs (AMD EPYC)."]}}